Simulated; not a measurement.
{"material": "amorphous Si₀.₆Zr₀.₄O₁.₄₅N₀.₃₆ on GaN", "family": "amorphous insulators on GaN and silicon carbide", "design": {"channel": "GaN", "host": "Si", "guest": "Zr", "share": 0.4, "nitrogen": 0.2}, "what": "one periodic stack of amorphous Si₀.₆Zr₀.₄O₁.₄₅N₀.₃₆ and GaN(0001), with two interfaces", "formula": "Ga120Zr16H18N136O65Si24", "method": "Quenched from the melt with the learned potential PET-MAD, and partly relaxed in r²SCAN with the channel's inner planes held. The barriers use this stack's line-up, HSE06 edges for the channel, and dielectric-dependent PBE0 edges for the vibrating glass. The channel is two mirrored halves, whose backs are capped with hydrogen and face each other across a gap.", "check_against_measurements": {"summary": "Barriers for holes were compared with 18 photoemission values from three groups, mostly of simple oxides on GaN. A change of insulator within one group's values was 0.63 eV off, against 1.03 eV for predicting no change, but among the metal oxides alone it was hardly better than predicting no change. Barriers for electrons failed the same check (1.6 eV off, no better than no change), and oxynitrides, the interface's own dipole and the other properties are unchecked.", "properties": {"barrier for holes": {"bar": "missed, with an error in a change of 0.63 eV, where 0.5 was allowed and predicting no change gives 1.03", "least_change_taken_as_resolved": "0.65 eV"}}, "failed": {"barrier for electrons": "an error in a change of 1.63 eV, against a bar of 0.50 and 1.60 for predicting no change"}}, "known_limit": "Against 12 measured cases on GaN and SiC, ten of this method's conduction edges were within about 0.8 eV, as often high as low. MgO's was about 3 eV too low, and that of an oxide of Al and Ti 1.5 eV too high. So a change in the barrier for electrons between insulators was no better than predicting none.", "caveats": ["By our own rule, a cell is partly crystallised if its cations' strongest Bragg peak is over half a perfect crystal's. Glassy ones have 0.15 to 0.4 of it, and some lie between.", "The hybrid's gaps of these glasses can miss those of real films by about 2 eV either way. Silica's is 9.9 eV against a measured 8.9 (Afanas'ev and Stesmans, 2000), and MgO's barriers on GaN are 2.3 eV for holes and 0.1 for electrons, against a measured 1.2 and 2.8 (Supardan and colleagues, 2019)."], "against_photoemission": "This very pair wasn't compared. In the check's SiO₂ on GaN, the barrier for holes is within 0.1 eV of the median of 2 series of measurements (whose values span 1.2 eV). Nitrogen moves the valence edge, and this design may miss by another amount.", "quench_ps": 13.8, "partly_crystallised": false, "strongest_bragg_peak_of_the_cations": 0.192, "barriers_ev": {"electrons": 2.077, "holes": 0.656}, "r2scan_gap_at_one_k_point_ev": 1.674, "largest_force_left_ev_angstrom": 0.111, "structure_from_learned_potential": {"lattice_angstrom": [[9.567, 5.524, 0.0], [-9.567, 5.524, 0.0], [0.0, 0.0, 46.416]], "sites_fractional": [["Ga", 0.0092, 0.5011, 0.6061], ["Ga", 0.1721, 0.8351, 0.6034], ["Ga", 0.9971, 0.9946, 0.6054], ["Ga", 0.1682, 0.3345, 0.6011], ["Ga", 0.3389, 0.6744, 0.6033], ["Ga", 0.3335, 0.1756, 0.6075], ["Ga", 0.4962, 0.5009, 0.6037], ["Ga", 0.6651, 0.8339, 0.6048], ["Ga", 0.5073, 0.0143, 0.6049], ["Ga", 0.6671, 0.3379, 0.6055], ["Ga", 0.8296, 0.6663, 0.6027], ["Ga", 0.8412, 0.1641, 0.6039], ["N", 0.1699, 0.6693, 0.5902], ["N", 0.3397, 0.0093, 0.5916], ["N", 0.1625, 0.1632, 0.5907], ["N", 0.336, 0.5065, 0.589], ["N", 0.5024, 0.8445, 0.5912], ["N", 0.4987, 0.3338, 0.5904], ["N", 0.6633, 0.6683, 0.5899], ["N", 0.8332, 0.9934, 0.59], ["N", 0.6754, 0.1737, 0.5919], ["N", 0.839, 0.5012, 0.5919], ["N", 0.0008, 0.8303, 0.5903], ["N", 0.0005, 0.3336, 0.5896], ["Ga", 0.1666, 0.6666, 0.5485], ["Ga", 0.3347, 0.0022, 0.5491], ["Ga", 0.1661, 0.1652, 0.5487], ["Ga", 0.3345, 0.5013, 0.5478], ["Ga", 0.5004, 0.8351, 0.5487], ["Ga", 0.4992, 0.3327, 0.5488], ["Ga", 0.6657, 0.6669, 0.5483], ["Ga", 0.8337, 0.9986, 0.5484], ["Ga", 0.668, 0.1679, 0.5489], ["Ga", 0.8345, 0.4998, 0.5492], ["Ga", 0.0, 0.8331, 0.5484], ["Ga", 0.9998, 0.3336, 0.5481], ["N", 0.0, 0.5, 0.5347], ["N", 0.1667, 0.8333, 0.5347], ["N", 0.0, 0.0, 0.5347], ["N", 0.1667, 0.3333, 0.5347], ["N", 0.3333, 0.6667, 0.5347], ["N", 0.3333, 0.1667, 0.5347], ["N", 0.5, 0.5, 0.5347], ["N", 0.6667, 0.8333, 0.5347], ["N", 0.5, 0.0, 0.5347], ["N", 0.6667, 0.3333, 0.5347], ["N", 0.8333, 0.6667, 0.5347], ["N", 0.8333, 0.1667, 0.5347], ["Ga", 0.0, 0.5, 0.4926], ["Ga", 0.1667, 0.8333, 0.4926], ["Ga", 0.0, 0.0, 0.4926], ["Ga", 0.1667, 0.3333, 0.4926], ["Ga", 0.3333, 0.6667, 0.4926], ["Ga", 0.3333, 0.1667, 0.4926], ["Ga", 0.5, 0.5, 0.4926], ["Ga", 0.6667, 0.8333, 0.4926], ["Ga", 0.5, 0.0, 0.4926], ["Ga", 0.6667, 0.3333, 0.4926], ["Ga", 0.8333, 0.6667, 0.4926], ["Ga", 0.8333, 0.1667, 0.4926], ["N", 0.1667, 0.6667, 0.4788], ["N", 0.3333, 1.0, 0.4788], ["N", 0.1667, 0.1667, 0.4788], ["N", 0.3333, 0.5, 0.4788], ["N", 0.5, 0.8333, 0.4788], ["N", 0.5, 0.3333, 0.4788], ["N", 0.6667, 0.6667, 0.4788], ["N", 0.8333, 1.0, 0.4788], ["N", 0.6667, 0.1667, 0.4788], ["N", 0.8333, 0.5, 0.4788], ["N", 0.0, 0.8333, 0.4788], ["N", 1.0, 0.3333, 0.4788], ["Ga", 0.1667, 0.6667, 0.4366], ["Ga", 0.3333, 1.0, 0.4366], ["Ga", 0.1667, 0.1667, 0.4366], ["Ga", 0.3333, 0.5, 0.4366], ["Ga", 0.5, 0.8333, 0.4366], ["Ga", 0.5, 0.3333, 0.4366], ["Ga", 0.6667, 0.6667, 0.4366], ["Ga", 0.8333, 1.0, 0.4366], ["Ga", 0.6667, 0.1667, 0.4366], ["Ga", 0.8333, 0.5, 0.4366], ["Ga", 0.0, 0.8333, 0.4366], ["Ga", 1.0, 0.3333, 0.4366], ["N", 0.0, 0.5, 0.4228], ["N", 0.1667, 0.8333, 0.4228], ["N", 0.0, 0.0, 0.4228], ["N", 0.1667, 0.3333, 0.4228], ["N", 0.3333, 0.6667, 0.4228], ["N", 0.3333, 0.1667, 0.4228], ["N", 0.5, 0.5, 0.4228], ["N", 0.6667, 0.8333, 0.4228], ["N", 0.5, 0.0, 0.4228], ["N", 0.6667, 0.3333, 0.4228], ["N", 0.8333, 0.6667, 0.4228], ["N", 0.8333, 0.1667, 0.4228], ["Ga", 0.0, 0.5, 0.3807], ["Ga", 0.1667, 0.8333, 0.3807], ["Ga", 0.0, 0.0, 0.3807], ["Ga", 0.1667, 0.3333, 0.3807], ["Ga", 0.3333, 0.6667, 0.3807], ["Ga", 0.3333, 0.1667, 0.3807], ["Ga", 0.5, 0.5, 0.3807], ["Ga", 0.6667, 0.8333, 0.3807], ["Ga", 0.5, 0.0, 0.3807], ["Ga", 0.6667, 0.3333, 0.3807], ["Ga", 0.8333, 0.6667, 0.3807], ["Ga", 0.8333, 0.1667, 0.3807], ["N", 0.1667, 0.6667, 0.3669], ["N", 0.3333, 1.0, 0.3669], ["N", 0.1667, 0.1667, 0.3669], ["N", 0.3333, 0.5, 0.3669], ["N", 0.5, 0.8333, 0.3669], ["N", 0.5, 0.3333, 0.3669], ["N", 0.6667, 0.6667, 0.3669], ["N", 0.8333, 1.0, 0.3669], ["N", 0.6667, 0.1667, 0.3669], ["N", 0.8333, 0.5, 0.3669], ["N", 0.0, 0.8333, 0.3669], ["N", 1.0, 0.3333, 0.3669], ["H", 0.3333, 1.0, 0.3449], ["H", 0.1667, 0.1667, 0.3449], ["H", 0.3333, 0.5, 0.3449], ["H", 0.5, 0.8333, 0.3449], ["H", 0.6667, 0.6667, 0.3449], ["H", 0.6667, 0.1667, 0.3449], ["H", 0.8333, 0.5, 0.3449], ["H", 0.0, 0.8333, 0.3449], ["H", 1.0, 0.3333, 0.3449], ["Ga", 0.001, 0.4946, 0.9993], ["Ga", 0.1671, 0.8359, 0.0007], ["Ga", 0.9978, 0.0011, 0.9994], ["Ga", 0.161, 0.3256, 0.9987], ["Ga", 0.3366, 0.6659, 0.0061], ["Ga", 0.3355, 0.1657, 0.0003], ["Ga", 0.5039, 0.4983, 0.9997], ["Ga", 0.6603, 0.832, 0.9996], ["Ga", 0.4978, 0.9999, 0.0016], ["Ga", 0.6684, 0.3285, 0.998], ["Ga", 0.8323, 0.6609, 0.9996], ["Ga", 0.8271, 0.1631, 0.0036], ["N", 0.1665, 0.6655, 0.0124], ["N", 0.3305, 0.9977, 0.0156], ["N", 0.1663, 0.1633, 0.0136], ["N", 0.3313, 0.4946, 0.0126], ["N", 0.4974, 0.8331, 0.0162], ["N", 0.5034, 0.332, 0.0134], ["N", 0.6699, 0.6684, 0.013], ["N", 0.8304, 0.9939, 0.0145], ["N", 0.6624, 0.164, 0.0155], ["N", 0.8365, 0.4998, 0.0136], ["N", 0.9965, 0.832, 0.0121], ["N", 0.9982, 0.3318, 0.0147], ["Ga", 0.1653, 0.6665, 0.0562], ["Ga", 0.3334, 0.0002, 0.0566], ["Ga", 0.1668, 0.1659, 0.0557], ["Ga", 0.3331, 0.4974, 0.0561], ["Ga", 0.5012, 0.8349, 0.0575], ["Ga", 0.501, 0.3326, 0.0554], ["Ga", 0.6676, 0.6673, 0.0555], ["Ga", 0.8331, 0.9985, 0.0562], ["Ga", 0.6659, 0.1671, 0.0567], ["Ga", 0.8332, 0.4995, 0.0555], ["Ga", 0.999, 0.8334, 0.0555], ["Ga", 0.0001, 0.3337, 0.0563], ["N", 0.0, 0.5, 0.0697], ["N", 0.1667, 0.8333, 0.0697], ["N", 0.0, 0.0, 0.0697], ["N", 0.1667, 0.3333, 0.0697], ["N", 0.3333, 0.6667, 0.0697], ["N", 0.3333, 0.1667, 0.0697], ["N", 0.5, 0.5, 0.0697], ["N", 0.6667, 0.8333, 0.0697], ["N", 0.5, 0.0, 0.0697], ["N", 0.6667, 0.3333, 0.0697], ["N", 0.8333, 0.6667, 0.0697], ["N", 0.8333, 0.1667, 0.0697], ["Ga", 0.0, 0.5, 0.1119], ["Ga", 0.1667, 0.8333, 0.1119], ["Ga", 0.0, 0.0, 0.1119], ["Ga", 0.1667, 0.3333, 0.1119], ["Ga", 0.3333, 0.6667, 0.1119], ["Ga", 0.3333, 0.1667, 0.1119], ["Ga", 0.5, 0.5, 0.1119], ["Ga", 0.6667, 0.8333, 0.1119], ["Ga", 0.5, 0.0, 0.1119], ["Ga", 0.6667, 0.3333, 0.1119], ["Ga", 0.8333, 0.6667, 0.1119], ["Ga", 0.8333, 0.1667, 0.1119], ["N", 0.1667, 0.6667, 0.1257], ["N", 0.3333, 1.0, 0.1257], ["N", 0.1667, 0.1667, 0.1257], ["N", 0.3333, 0.5, 0.1257], ["N", 0.5, 0.8333, 0.1257], ["N", 0.5, 0.3333, 0.1257], ["N", 0.6667, 0.6667, 0.1257], ["N", 0.8333, 1.0, 0.1257], ["N", 0.6667, 0.1667, 0.1257], ["N", 0.8333, 0.5, 0.1257], ["N", 0.0, 0.8333, 0.1257], ["N", 1.0, 0.3333, 0.1257], ["Ga", 0.1667, 0.6667, 0.1679], ["Ga", 0.3333, 1.0, 0.1679], ["Ga", 0.1667, 0.1667, 0.1679], ["Ga", 0.3333, 0.5, 0.1679], ["Ga", 0.5, 0.8333, 0.1679], ["Ga", 0.5, 0.3333, 0.1679], ["Ga", 0.6667, 0.6667, 0.1679], ["Ga", 0.8333, 1.0, 0.1679], ["Ga", 0.6667, 0.1667, 0.1679], ["Ga", 0.8333, 0.5, 0.1679], ["Ga", 0.0, 0.8333, 0.1679], ["Ga", 1.0, 0.3333, 0.1679], ["N", 0.0, 0.5, 0.1817], ["N", 0.1667, 0.8333, 0.1817], ["N", 0.0, 0.0, 0.1817], ["N", 0.1667, 0.3333, 0.1817], ["N", 0.3333, 0.6667, 0.1817], ["N", 0.3333, 0.1667, 0.1817], ["N", 0.5, 0.5, 0.1817], ["N", 0.6667, 0.8333, 0.1817], ["N", 0.5, 0.0, 0.1817], ["N", 0.6667, 0.3333, 0.1817], ["N", 0.8333, 0.6667, 0.1817], ["N", 0.8333, 0.1667, 0.1817], ["Ga", 0.0, 0.5, 0.2238], ["Ga", 0.1667, 0.8333, 0.2238], ["Ga", 0.0, 0.0, 0.2238], ["Ga", 0.1667, 0.3333, 0.2238], ["Ga", 0.3333, 0.6667, 0.2238], ["Ga", 0.3333, 0.1667, 0.2238], ["Ga", 0.5, 0.5, 0.2238], ["Ga", 0.6667, 0.8333, 0.2238], ["Ga", 0.5, 0.0, 0.2238], ["Ga", 0.6667, 0.3333, 0.2238], ["Ga", 0.8333, 0.6667, 0.2238], ["Ga", 0.8333, 0.1667, 0.2238], ["N", 0.1667, 0.6667, 0.2376], ["N", 0.3333, 1.0, 0.2376], ["N", 0.1667, 0.1667, 0.2376], ["N", 0.3333, 0.5, 0.2376], ["N", 0.5, 0.8333, 0.2376], ["N", 0.5, 0.3333, 0.2376], ["N", 0.6667, 0.6667, 0.2376], ["N", 0.8333, 1.0, 0.2376], ["N", 0.6667, 0.1667, 0.2376], ["N", 0.8333, 0.5, 0.2376], ["N", 0.0, 0.8333, 0.2376], ["N", 1.0, 0.3333, 0.2376], ["H", 0.3333, 1.0, 0.2596], ["H", 0.1667, 0.1667, 0.2596], ["H", 0.3333, 0.5, 0.2596], ["H", 0.5, 0.8333, 0.2596], ["H", 0.6667, 0.6667, 0.2596], ["H", 0.6667, 0.1667, 0.2596], ["H", 0.8333, 0.5, 0.2596], ["H", 0.0, 0.8333, 0.2596], ["H", 1.0, 0.3333, 0.2596], ["Si", 0.4638, 0.5149, 0.9334], ["Zr", 0.0152, 0.5306, 0.7395], ["N", 0.6169, 0.6521, 0.8148], ["N", 0.0278, 0.7488, 0.7239], ["Si", 0.6927, 0.7255, 0.8902], ["Zr", 0.5776, 0.3878, 0.7217], ["O", 0.6438, 0.8002, 0.8661], ["N", 0.8231, 0.2823, 0.676], ["O", 0.5634, 0.6406, 0.9121], ["Si", 0.6463, 0.2253, 0.6673], ["N", 0.0547, 0.7603, 0.8996], ["Zr", 0.7145, 0.1884, 0.9271], ["O", 0.2854, 0.6115, 0.8138], ["N", 0.4794, 0.9923, 0.9613], ["N", 0.7419, 0.6222, 0.8718], ["O", 0.8122, 0.8255, 0.6928], ["O", 0.2428, 0.0125, 0.7429], ["O", 0.3802, 0.771, 0.9272], ["Zr", 0.9204, 0.5915, 0.8778], ["O", 0.8438, 0.4609, 0.9122], ["Si", 0.2194, 0.5158, 0.6551], ["O", 0.0075, 0.9052, 0.769], ["O", 0.4497, 0.3927, 0.8613], ["O", 0.0356, 0.4757, 0.7855], ["O", 0.0125, 0.9406, 0.6445], ["N", 0.7141, 0.0275, 0.6929], ["O", 0.477, 0.1845, 0.8381], ["O", 0.7764, 0.6498, 0.642], ["O", 0.7803, 0.3912, 0.7375], ["Si", 0.1865, 0.8933, 0.7174], ["O", 0.2116, 0.3755, 0.6393], ["O", 0.2099, 0.3686, 0.8868], ["O", 0.2677, 0.4822, 0.6856], ["N", 0.0234, 0.1886, 0.6904], ["Si", 0.5256, 0.8826, 0.9427], ["O", 0.1752, 0.872, 0.9609], ["N", 0.7268, 0.3367, 0.96], ["O", 0.9872, 0.5013, 0.8439], ["O", 0.1229, 0.1618, 0.7403], ["Zr", 0.1304, 0.4215, 0.9273], ["O", 0.899, 0.6737, 0.8293], ["O", 0.2416, 0.4066, 0.7725], ["Si", 0.8683, 0.1491, 0.6735], ["O", 0.1451, 0.9557, 0.689], ["O", 0.9306, 0.2166, 0.9192], ["Si", 0.1413, 0.0539, 0.7609], ["O", 0.8096, 0.1196, 0.965], ["O", 0.5958, 0.1958, 0.8972], ["O", 0.653, 0.1048, 0.7658], ["O", 0.7784, 0.7294, 0.7446], ["Zr", 0.7115, 0.8548, 0.727], ["Si", 0.2432, 0.3007, 0.7984], ["Si", 0.3354, 0.0019, 0.9497], ["O", 0.3486, 0.6625, 0.8665], ["O", 0.5415, 0.511, 0.962], ["Si", 0.0002, 0.1812, 0.7265], ["O", 0.6491, 0.5236, 0.6906], ["O", 0.5867, 0.214, 0.7009], ["O", 0.6333, 0.8396, 0.6437], ["O", 0.4889, 0.7797, 0.7134], ["Zr", 0.4141, 0.0921, 0.877], ["N", 0.0606, 0.4982, 0.6451], ["O", 0.88, 0.1247, 0.6399], ["Si", 0.8571, 0.4874, 0.9469], ["O", 0.8546, 0.0508, 0.7388], ["N", 0.2875, 0.1613, 0.6476], ["Zr", 0.264, 0.7677, 0.8952], ["O", 0.1965, 0.8641, 0.6429], ["O", 0.6304, 0.85, 0.7659], ["O", 0.2682, 0.1529, 0.8821], ["O", 0.1105, 0.5462, 0.8939], ["O", 0.9249, 0.6291, 0.7721], ["N", 0.1486, 0.3439, 0.8219], ["Si", 0.9297, 0.7559, 0.7519], ["Si", 0.5651, 0.5027, 0.7933], ["O", 0.4091, 0.3677, 0.9166], ["Zr", 0.8876, 0.5121, 0.8075], ["Si", 0.1784, 0.9941, 0.654], ["Si", 0.9497, 0.4608, 0.6728], ["O", 0.0119, 0.5039, 0.9574], ["O", 0.8283, 0.8236, 0.9109], ["Si", 0.3283, 0.3165, 0.8863], ["O", 0.9735, 0.0059, 0.9565], ["N", 0.4139, 0.365, 0.8056], ["Si", 0.7293, 0.6211, 0.8356], ["O", 0.9647, 0.3023, 0.7382], ["O", 0.5558, 0.0675, 0.6498], ["Zr", 0.1758, 0.4879, 0.8548], ["O", 0.8725, 0.6437, 0.9572], ["O", 0.3858, 0.3084, 0.7084], ["N", 0.1019, 0.2859, 0.9608], ["O", 0.3436, 0.1426, 0.9615], ["Zr", 0.5032, 0.7497, 0.8343], ["O", 0.1897, 0.138, 0.791], ["O", 0.5468, 0.9184, 0.8121], ["Zr", 0.5375, 0.8848, 0.671], ["Si", 0.1774, 0.4729, 0.7953], ["Zr", 0.249, 0.2922, 0.6783], ["Si", 0.954, 0.1463, 0.9493], ["Zr", 0.9254, 0.7636, 0.6765], ["O", 0.3179, 0.9748, 0.9154], ["Si", 0.566, 0.9429, 0.7774], ["O", 0.5789, 0.4794, 0.7599], ["O", 0.3107, 0.8597, 0.7091], ["O", 0.2267, 0.6385, 0.7438], ["Zr", 0.7472, 0.196, 0.729], ["O", 0.5845, 0.8064, 0.9636], ["O", 0.3418, 0.6706, 0.6439], ["Si", 0.3612, 0.7788, 0.7327], ["O", 0.6405, 0.9857, 0.9198], ["O", 0.8907, 0.5662, 0.6754], ["N", 0.6664, 0.4514, 0.819], ["O", 0.4157, 0.8784, 0.7608], ["Si", 0.4946, 0.3332, 0.833], ["O", 0.3233, 0.5234, 0.9406], ["O", 0.5023, 0.4882, 0.6433], ["N", 0.6484, 0.3511, 0.6462], ["Si", 0.6446, 0.5001, 0.6557], ["O", 0.3528, 0.9015, 0.8639], ["O", 0.0491, 0.5011, 0.7007], ["Zr", 0.9859, 0.8308, 0.9313]]}, "structure_after_r2scan": {"lattice_angstrom": [[9.567, 5.524, 0.0], [-9.567, 5.524, 0.0], [0.0, 0.0, 46.416]], "sites_fractional": [["Ga", 0.0077, 0.5007, 0.606], ["Ga", 0.1713, 0.8352, 0.6035], ["Ga", 0.9959, 0.9939, 0.6057], ["Ga", 0.1669, 0.3335, 0.6014], ["Ga", 0.3373, 0.673, 0.6032], ["Ga", 0.331, 0.1739, 0.6079], ["Ga", 0.4955, 0.5004, 0.6037], ["Ga", 0.6641, 0.8335, 0.6045], ["Ga", 0.506, 0.0134, 0.605], ["Ga", 0.6651, 0.3366, 0.6054], ["Ga", 0.8284, 0.6657, 0.603], ["Ga", 0.8407, 0.1635, 0.604], ["N", 0.169, 0.6691, 0.5902], ["N", 0.3385, 0.0091, 0.5916], ["N", 0.1611, 0.1624, 0.5908], ["N", 0.3349, 0.5054, 0.5891], ["N", 0.5007, 0.8432, 0.591], ["N", 0.4968, 0.3328, 0.5905], ["N", 0.6626, 0.6677, 0.5898], ["N", 0.8326, 0.9932, 0.59], ["N", 0.6747, 0.1729, 0.5919], ["N", 0.8373, 0.5008, 0.5919], ["N", 0.9996, 0.8297, 0.5905], ["N", 0.9999, 0.3331, 0.5897], ["Ga", 0.1665, 0.6667, 0.5485], ["Ga", 0.3347, 0.0023, 0.5492], ["Ga", 0.166, 0.1652, 0.5489], ["Ga", 0.3343, 0.5011, 0.5479], ["Ga", 0.5001, 0.835, 0.5487], ["Ga", 0.4987, 0.3325, 0.5489], ["Ga", 0.6657, 0.6669, 0.5483], ["Ga", 0.8338, 0.9987, 0.5485], ["Ga", 0.668, 0.1678, 0.5491], ["Ga", 0.8344, 0.4999, 0.5493], ["Ga", 0.9998, 0.833, 0.5486], ["Ga", 0.9997, 0.3335, 0.5483], ["N", 0.0, 0.5, 0.5347], ["N", 0.1667, 0.8333, 0.5347], ["N", 0.0, 0.0, 0.5347], ["N", 0.1667, 0.3333, 0.5347], ["N", 0.3333, 0.6667, 0.5347], ["N", 0.3333, 0.1667, 0.5347], ["N", 0.5, 0.5, 0.5347], ["N", 0.6667, 0.8333, 0.5347], ["N", 0.5, 0.0, 0.5347], ["N", 0.6667, 0.3333, 0.5347], ["N", 0.8333, 0.6667, 0.5347], ["N", 0.8333, 0.1667, 0.5347], ["Ga", 0.0, 0.5, 0.4926], ["Ga", 0.1667, 0.8333, 0.4926], ["Ga", 0.0, 0.0, 0.4926], ["Ga", 0.1667, 0.3333, 0.4926], ["Ga", 0.3333, 0.6667, 0.4926], ["Ga", 0.3333, 0.1667, 0.4926], ["Ga", 0.5, 0.5, 0.4926], ["Ga", 0.6667, 0.8333, 0.4926], ["Ga", 0.5, 0.0, 0.4926], ["Ga", 0.6667, 0.3333, 0.4926], ["Ga", 0.8333, 0.6667, 0.4926], ["Ga", 0.8333, 0.1667, 0.4926], ["N", 0.1667, 0.6667, 0.4788], ["N", 0.3333, 1.0, 0.4788], ["N", 0.1667, 0.1667, 0.4788], ["N", 0.3333, 0.5, 0.4788], ["N", 0.5, 0.8333, 0.4788], ["N", 0.5, 0.3333, 0.4788], ["N", 0.6667, 0.6667, 0.4788], ["N", 0.8333, 1.0, 0.4788], ["N", 0.6667, 0.1667, 0.4788], ["N", 0.8333, 0.5, 0.4788], ["N", 0.0, 0.8333, 0.4788], ["N", 1.0, 0.3333, 0.4788], ["Ga", 0.1667, 0.6667, 0.4366], ["Ga", 0.3333, 1.0, 0.4366], ["Ga", 0.1667, 0.1667, 0.4366], ["Ga", 0.3333, 0.5, 0.4366], ["Ga", 0.5, 0.8333, 0.4366], ["Ga", 0.5, 0.3333, 0.4366], ["Ga", 0.6667, 0.6667, 0.4366], ["Ga", 0.8333, 1.0, 0.4366], ["Ga", 0.6667, 0.1667, 0.4366], ["Ga", 0.8333, 0.5, 0.4366], ["Ga", 0.0, 0.8333, 0.4366], ["Ga", 1.0, 0.3333, 0.4366], ["N", 0.0, 0.5, 0.4228], ["N", 0.1667, 0.8333, 0.4228], ["N", 0.0, 0.0, 0.4228], ["N", 0.1667, 0.3333, 0.4228], ["N", 0.3333, 0.6667, 0.4228], ["N", 0.3333, 0.1667, 0.4228], ["N", 0.5, 0.5, 0.4228], ["N", 0.6667, 0.8333, 0.4228], ["N", 0.5, 0.0, 0.4228], ["N", 0.6667, 0.3333, 0.4228], ["N", 0.8333, 0.6667, 0.4228], ["N", 0.8333, 0.1667, 0.4228], ["Ga", 0.0, 0.5, 0.3807], ["Ga", 0.1667, 0.8333, 0.3807], ["Ga", 0.0, 0.0, 0.3807], ["Ga", 0.1667, 0.3333, 0.3807], ["Ga", 0.3333, 0.6667, 0.3807], ["Ga", 0.3333, 0.1667, 0.3807], ["Ga", 0.5, 0.5, 0.3807], ["Ga", 0.6667, 0.8333, 0.3807], ["Ga", 0.5, 0.0, 0.3807], ["Ga", 0.6667, 0.3333, 0.3807], ["Ga", 0.8333, 0.6667, 0.3807], ["Ga", 0.8333, 0.1667, 0.3807], ["N", 0.1667, 0.6667, 0.3669], ["N", 0.3333, 1.0, 0.3669], ["N", 0.1667, 0.1667, 0.3669], ["N", 0.3333, 0.5, 0.3669], ["N", 0.5, 0.8333, 0.3669], ["N", 0.5, 0.3333, 0.3669], ["N", 0.6667, 0.6667, 0.3669], ["N", 0.8333, 1.0, 0.3669], ["N", 0.6667, 0.1667, 0.3669], ["N", 0.8333, 0.5, 0.3669], ["N", 0.0, 0.8333, 0.3669], ["N", 1.0, 0.3333, 0.3669], ["H", 0.3333, 1.0, 0.3449], ["H", 0.1667, 0.1667, 0.3449], ["H", 0.3333, 0.5, 0.3449], ["H", 0.5, 0.8333, 0.3449], ["H", 0.6667, 0.6667, 0.3449], ["H", 0.6667, 0.1667, 0.3449], ["H", 0.8333, 0.5, 0.3449], ["H", 0.0, 0.8333, 0.3449], ["H", 1.0, 0.3333, 0.3449], ["Ga", 0.0014, 0.4949, 0.999], ["Ga", 0.168, 0.8361, 0.0006], ["Ga", 0.9983, 0.0012, 0.9992], ["Ga", 0.1614, 0.3255, 0.9984], ["Ga", 0.3384, 0.6667, 0.0048], ["Ga", 0.3359, 0.166, 0.0], ["Ga", 0.5048, 0.4985, 0.9995], ["Ga", 0.6608, 0.8321, 0.9996], ["Ga", 0.4994, 0.0008, 0.0012], ["Ga", 0.6693, 0.3289, 0.9977], ["Ga", 0.8328, 0.6607, 0.9993], ["Ga", 0.8282, 0.1636, 0.0033], ["N", 0.1678, 0.6657, 0.0123], ["N", 0.3321, 0.9983, 0.0154], ["N", 0.167, 0.1631, 0.0135], ["N", 0.3325, 0.4953, 0.0124], ["N", 0.4983, 0.834, 0.0161], ["N", 0.5038, 0.3321, 0.0134], ["N", 0.6705, 0.6688, 0.013], ["N", 0.8312, 0.9942, 0.0144], ["N", 0.6637, 0.1646, 0.0154], ["N", 0.8372, 0.5, 0.0136], ["N", 0.9974, 0.8323, 0.0121], ["N", 0.9988, 0.3322, 0.0146], ["Ga", 0.1657, 0.6664, 0.0559], ["Ga", 0.3337, 0.0004, 0.0564], ["Ga", 0.1669, 0.1659, 0.0555], ["Ga", 0.3331, 0.4977, 0.0558], ["Ga", 0.5009, 0.8349, 0.0573], ["Ga", 0.5011, 0.3327, 0.0553], ["Ga", 0.6678, 0.6675, 0.0554], ["Ga", 0.8331, 0.9986, 0.0561], ["Ga", 0.6659, 0.1671, 0.0565], ["Ga", 0.8333, 0.4995, 0.0555], ["Ga", 0.9989, 0.8334, 0.0553], ["Ga", 0.0001, 0.3337, 0.0561], ["N", 0.0, 0.5, 0.0697], ["N", 0.1667, 0.8333, 0.0697], ["N", 0.0, 0.0, 0.0697], ["N", 0.1667, 0.3333, 0.0697], ["N", 0.3333, 0.6667, 0.0697], ["N", 0.3333, 0.1667, 0.0697], ["N", 0.5, 0.5, 0.0697], ["N", 0.6667, 0.8333, 0.0697], ["N", 0.5, 0.0, 0.0697], ["N", 0.6667, 0.3333, 0.0697], ["N", 0.8333, 0.6667, 0.0697], ["N", 0.8333, 0.1667, 0.0697], ["Ga", 0.0, 0.5, 0.1119], ["Ga", 0.1667, 0.8333, 0.1119], ["Ga", 0.0, 0.0, 0.1119], ["Ga", 0.1667, 0.3333, 0.1119], ["Ga", 0.3333, 0.6667, 0.1119], ["Ga", 0.3333, 0.1667, 0.1119], ["Ga", 0.5, 0.5, 0.1119], ["Ga", 0.6667, 0.8333, 0.1119], ["Ga", 0.5, 0.0, 0.1119], ["Ga", 0.6667, 0.3333, 0.1119], ["Ga", 0.8333, 0.6667, 0.1119], ["Ga", 0.8333, 0.1667, 0.1119], ["N", 0.1667, 0.6667, 0.1257], ["N", 0.3333, 1.0, 0.1257], ["N", 0.1667, 0.1667, 0.1257], ["N", 0.3333, 0.5, 0.1257], ["N", 0.5, 0.8333, 0.1257], ["N", 0.5, 0.3333, 0.1257], ["N", 0.6667, 0.6667, 0.1257], ["N", 0.8333, 1.0, 0.1257], ["N", 0.6667, 0.1667, 0.1257], ["N", 0.8333, 0.5, 0.1257], ["N", 0.0, 0.8333, 0.1257], ["N", 1.0, 0.3333, 0.1257], ["Ga", 0.1667, 0.6667, 0.1679], ["Ga", 0.3333, 1.0, 0.1679], ["Ga", 0.1667, 0.1667, 0.1679], ["Ga", 0.3333, 0.5, 0.1679], ["Ga", 0.5, 0.8333, 0.1679], ["Ga", 0.5, 0.3333, 0.1679], ["Ga", 0.6667, 0.6667, 0.1679], ["Ga", 0.8333, 1.0, 0.1679], ["Ga", 0.6667, 0.1667, 0.1679], ["Ga", 0.8333, 0.5, 0.1679], ["Ga", 0.0, 0.8333, 0.1679], ["Ga", 1.0, 0.3333, 0.1679], ["N", 0.0, 0.5, 0.1817], ["N", 0.1667, 0.8333, 0.1817], ["N", 0.0, 0.0, 0.1817], ["N", 0.1667, 0.3333, 0.1817], ["N", 0.3333, 0.6667, 0.1817], ["N", 0.3333, 0.1667, 0.1817], ["N", 0.5, 0.5, 0.1817], ["N", 0.6667, 0.8333, 0.1817], ["N", 0.5, 0.0, 0.1817], ["N", 0.6667, 0.3333, 0.1817], ["N", 0.8333, 0.6667, 0.1817], ["N", 0.8333, 0.1667, 0.1817], ["Ga", 0.0, 0.5, 0.2238], ["Ga", 0.1667, 0.8333, 0.2238], ["Ga", 0.0, 0.0, 0.2238], ["Ga", 0.1667, 0.3333, 0.2238], ["Ga", 0.3333, 0.6667, 0.2238], ["Ga", 0.3333, 0.1667, 0.2238], ["Ga", 0.5, 0.5, 0.2238], ["Ga", 0.6667, 0.8333, 0.2238], ["Ga", 0.5, 0.0, 0.2238], ["Ga", 0.6667, 0.3333, 0.2238], ["Ga", 0.8333, 0.6667, 0.2238], ["Ga", 0.8333, 0.1667, 0.2238], ["N", 0.1667, 0.6667, 0.2376], ["N", 0.3333, 1.0, 0.2376], ["N", 0.1667, 0.1667, 0.2376], ["N", 0.3333, 0.5, 0.2376], ["N", 0.5, 0.8333, 0.2376], ["N", 0.5, 0.3333, 0.2376], ["N", 0.6667, 0.6667, 0.2376], ["N", 0.8333, 1.0, 0.2376], ["N", 0.6667, 0.1667, 0.2376], ["N", 0.8333, 0.5, 0.2376], ["N", 0.0, 0.8333, 0.2376], ["N", 1.0, 0.3333, 0.2376], ["H", 0.3333, 1.0, 0.2596], ["H", 0.1667, 0.1667, 0.2596], ["H", 0.3333, 0.5, 0.2596], ["H", 0.5, 0.8333, 0.2596], ["H", 0.6667, 0.6667, 0.2596], ["H", 0.6667, 0.1667, 0.2596], ["H", 0.8333, 0.5, 0.2596], ["H", 0.0, 0.8333, 0.2596], ["H", 1.0, 0.3333, 0.2596], ["Si", 0.4654, 0.5138, 0.9336], ["Zr", 0.0091, 0.5236, 0.7396], ["N", 0.6157, 0.6512, 0.8148], ["N", 0.0202, 0.7461, 0.7244], ["Si", 0.6929, 0.7254, 0.8903], ["Zr", 0.5719, 0.3827, 0.722], ["O", 0.6442, 0.8004, 0.8662], ["N", 0.8184, 0.2799, 0.676], ["O", 0.563, 0.6401, 0.9121], ["Si", 0.6417, 0.2222, 0.6672], ["N", 0.0548, 0.7608, 0.8996], ["Zr", 0.7094, 0.1811, 0.9277], ["O", 0.2878, 0.6122, 0.8135], ["N", 0.4844, 0.9961, 0.9605], ["N", 0.7427, 0.6235, 0.8718], ["O", 0.7967, 0.8153, 0.6925], ["O", 0.2364, 0.009, 0.7435], ["O", 0.3754, 0.7678, 0.9282], ["Zr", 0.9189, 0.5919, 0.8776], ["O", 0.8431, 0.4648, 0.9122], ["Si", 0.2162, 0.5154, 0.6553], ["O", 0.0052, 0.8978, 0.7713], ["O", 0.4496, 0.3912, 0.8612], ["O", 0.0354, 0.4753, 0.786], ["O", 0.0082, 0.9355, 0.6448], ["N", 0.7098, 0.024, 0.6924], ["O", 0.478, 0.1834, 0.8382], ["O", 0.7736, 0.6466, 0.6421], ["O", 0.7757, 0.3863, 0.7369], ["Si", 0.1794, 0.8902, 0.7182], ["O", 0.2083, 0.3743, 0.6396], ["O", 0.2126, 0.3694, 0.887], ["O", 0.2659, 0.4822, 0.6857], ["N", 0.0181, 0.1864, 0.6913], ["Si", 0.5236, 0.8786, 0.9425], ["O", 0.1781, 0.8712, 0.9609], ["N", 0.7254, 0.3342, 0.9597], ["O", 0.9909, 0.5056, 0.8445], ["O", 0.1102, 0.1505, 0.7417], ["Zr", 0.1321, 0.42, 0.9267], ["O", 0.8985, 0.6734, 0.8292], ["O", 0.24, 0.4038, 0.7725], ["Si", 0.8643, 0.1471, 0.6736], ["O", 0.1394, 0.9517, 0.6894], ["O", 0.93, 0.2144, 0.9191], ["Si", 0.1354, 0.048, 0.7626], ["O", 0.8081, 0.1162, 0.965], ["O", 0.5962, 0.1923, 0.8972], ["O", 0.6407, 0.0989, 0.765], ["O", 0.7755, 0.7324, 0.7454], ["Zr", 0.7034, 0.8516, 0.7273], ["Si", 0.2429, 0.3001, 0.7989], ["Si", 0.3367, 0.0022, 0.9496], ["O", 0.3479, 0.6627, 0.8664], ["O", 0.5453, 0.5106, 0.9619], ["Si", 0.9935, 0.1778, 0.7275], ["O", 0.6435, 0.5171, 0.6908], ["O", 0.5796, 0.2087, 0.7005], ["O", 0.6315, 0.8396, 0.643], ["O", 0.4821, 0.7774, 0.7132], ["Zr", 0.4136, 0.0916, 0.8768], ["N", 0.0571, 0.4969, 0.6451], ["O", 0.8812, 0.1263, 0.64], ["Si", 0.8557, 0.4857, 0.9468], ["O", 0.8437, 0.0495, 0.7389], ["N", 0.2821, 0.1594, 0.6479], ["Zr", 0.263, 0.7678, 0.8955], ["O", 0.198, 0.8657, 0.6429], ["O", 0.6198, 0.8444, 0.766], ["O", 0.2672, 0.1522, 0.8823], ["O", 0.1114, 0.5459, 0.8948], ["O", 0.9153, 0.6207, 0.772], ["N", 0.1503, 0.3463, 0.8222], ["Si", 0.9242, 0.7523, 0.753], ["Si", 0.5645, 0.5021, 0.7934], ["O", 0.4118, 0.3672, 0.9166], ["Zr", 0.8877, 0.5114, 0.8079], ["Si", 0.1747, 0.9914, 0.6546], ["Si", 0.9458, 0.4587, 0.673], ["O", 0.0101, 0.5022, 0.9573], ["O", 0.8289, 0.8228, 0.9111], ["Si", 0.3299, 0.3164, 0.8864], ["O", 0.9744, 0.0054, 0.9567], ["N", 0.4138, 0.3623, 0.8055], ["Si", 0.7283, 0.6209, 0.8355], ["O", 0.9601, 0.3003, 0.7391], ["O", 0.5521, 0.0646, 0.6495], ["Zr", 0.1755, 0.4885, 0.8547], ["O", 0.8724, 0.6427, 0.9573], ["O", 0.3798, 0.3048, 0.7088], ["N", 0.1012, 0.2848, 0.9608], ["O", 0.3437, 0.1424, 0.9613], ["Zr", 0.5042, 0.7503, 0.8343], ["O", 0.1871, 0.1362, 0.792], ["O", 0.5416, 0.918, 0.8122], ["Zr", 0.5355, 0.882, 0.6706], ["Si", 0.1786, 0.4734, 0.7951], ["Zr", 0.2426, 0.2901, 0.6789], ["Si", 0.9536, 0.1452, 0.9493], ["Zr", 0.9179, 0.7604, 0.6774], ["O", 0.3186, 0.9747, 0.9154], ["Si", 0.5559, 0.9382, 0.7773], ["O", 0.5791, 0.4791, 0.76], ["O", 0.3013, 0.8545, 0.7096], ["O", 0.2207, 0.6311, 0.7436], ["Zr", 0.7405, 0.1906, 0.7289], ["O", 0.5799, 0.8015, 0.9639], ["O", 0.339, 0.6698, 0.6438], ["Si", 0.3534, 0.7735, 0.7326], ["O", 0.6388, 0.9785, 0.9194], ["O", 0.8875, 0.5643, 0.6757], ["N", 0.6662, 0.4508, 0.819], ["O", 0.4051, 0.8715, 0.7611], ["Si", 0.4958, 0.3324, 0.8329], ["O", 0.3238, 0.5197, 0.9413], ["O", 0.5007, 0.4886, 0.6432], ["N", 0.6436, 0.3477, 0.6459], ["Si", 0.641, 0.497, 0.6559], ["O", 0.3506, 0.9004, 0.864], ["O", 0.0456, 0.4972, 0.7007], ["Zr", 0.9863, 0.8298, 0.9315]]}, "definitions": "The barrier for holes is the channel's valence edge less the insulator's, and that for electrons is the insulator's conduction edge less the channel's. By our own rule, the glass's valence edge passes over one filled level for every 20 anions, which in oxides usually puts it 0.2 to 0.7 eV under the highest, and with nitrogen can put it further. Its conduction edge passes over up to as many empty levels that are spread over fewer than ten atoms.", "run_times": ["r²SCAN and HSE06 on the channel's crystal (4 atoms): 11 s on 16 vCPUs (Intel Xeon).", "melt, quench and vibrations of the glass with PET-MAD, 6 runs (113 atoms): 2,945 to 4,755 s each on 4 vCPUs (AMD EPYC).", "r²SCAN relaxation of the glass in the DFT code, 6 runs (113 atoms): 124 to 334 s each on 16 vCPUs (AMD EPYC, Intel Xeon).", "levels of the glass in the DFT code, once with HSE06 and twice with dielectric-dependent PBE0, 6 runs (113 atoms): 223 to 421 s each on 16 vCPUs (AMD EPYC, Intel Xeon).", "melt and quench of the insulator on the channel with PET-MAD, 10 runs (289 atoms): 1,328 to 1,519 s each on 16 vCPUs (AMD EPYC).", "r²SCAN relaxation of the stack in the DFT code, 10 runs (379 atoms): 303 to 977 s each on 16 vCPUs (AMD EPYC, Intel Xeon)."]}